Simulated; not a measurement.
{"formula": "LiSCN", "space_group": "Pnma", "property": "relaxed structure and formation energy", "method": {"name": "r²SCAN", "program": "dft", "known_error": "On layered and molecular crystals in our tests, it missed measured formation enthalpies by 0.09 eV per atom on average, and without dispersion forces made volumes 4% too large. Its competing phases and elements may have used any of our builds. Put on one zero, their energies agreed within 0.13 meV per atom in nine of ten, but about one magnetic run in fifty ended in another state."}, "notes": ["A learned potential took the relaxation's first steps, and DFT finished it. No distortion of lower symmetry was looked for, except any that an order of spins or orbitals brings, so the crystal may be unstable against one.", "The hull is built from a list of measured and predicted phases of these elements, in the same method. Most of those were relaxed by a learned potential and then loosely by DFT, which in a few left the potential's cell as it was.", "Our list of phases has no other structure of this formula, so none was compared.", "The gap in r²SCAN is typically 20 to 30% too narrow, by our tests."], "values": {"formation_energy_eV_per_atom": -0.448, "energy_above_hull_meV_per_atom": 122, "cohesive_energy_eV_per_atom": 4.68, "band_gap_eV": 3.95, "gap_is_direct": false, "least_direct_gap_eV": 4.21, "density_g_per_cm3": 1.79, "volume_Å3_per_atom": 15.08, "magnetic_order": "none", "dimensions_of_bonding": 2, "is_polar": false, "nearest_neighbours_Å": {"C–N": 1.18, "C–S": 1.62, "Li–N": 2.05}, "neighbours": {"Li": "3 N (1 at 2.05 and 2 at 2.29 Å) and 3 S (2 at 2.73 and 1 at 2.93 Å) [LiN₃S₃ octahedron, uneven bonds, angles 79 to 107°]", "C": "1 N at 1.18 Å and 1 S at 1.62 Å (N–C–S 179°)", "N": "1 C at 1.18 Å and 3 Li (1 at 2.05 and 2 at 2.29 Å)", "S": "1 C at 1.62 Å and 3 Li (2 at 2.73 and 1 at 2.93 Å)"}, "shortest_distances_of_other_pairs_Å": {"Li–C": 2.94, "Li–Li": 2.99}, "lowest_mixture_of_other_formulas": [{"formula": "Li2S", "space_group": "Fm-3m", "share_of_atoms": 0.375, "formation_energy_eV_per_atom": -1.511, "structure_is_from": "the Materials Project"}, {"formula": "N2", "space_group": "Pa-3", "share_of_atoms": 0.25, "formation_energy_eV_per_atom": -0.016, "structure_is_from": "the Materials Project"}, {"formula": "C", "share_of_atoms": 0.25}, {"formula": "S", "share_of_atoms": 0.125}], "energy_above_that_mixture_meV_per_atom": 122}, "structure": {"cell": {"a": 12.436, "b": 3.668, "c": 5.292}, "sites": [["Li", "4c", 0.0929, 0.25, 0.0463], ["C", "4c", 0.3892, 0.25, 0.114], ["N", "4c", 0.4412, 0.25, 0.3008], ["S", "4c", 0.3154, 0.25, 0.862]], "relaxed_in": "r²SCAN", "before_relaxation": {"source": "a calculated one from the Materials Project", "space_group": "Pnma", "cell": {"a": 12.343, "b": 3.859, "c": 5.345}, "sites": [["Li", "4c", 0.0988, 0.25, 0.0614], ["C", "4c", 0.3905, 0.25, 0.1104], ["N", "4c", 0.4453, 0.25, 0.2942], ["S", "4c", 0.3142, 0.25, 0.8623]]}}, "notes_on_the_results": {"notes": ["Through its 3 N and 3 S, Li shares edges with 4 Li, and corners with 4 Li (Li–S–Li 127°). That count leaves out C.", "The strongest bonds, judged by their lengths, form layers, and the shortest contact between those is Li–S at 2.93 Å.", "The formation energy is relative to bcc Li, graphite, N₂ molecules and orthorhombic S₈.", "The relaxed crystal is itself among the listed phases, one from the Materials Project, and the Materials Project or the COD lists a sample in its space group.", "No moments survive from a start with parallel spins.", "The band gap is indirect, from a point near k = (0, 0, 0.07) to a point near k = (0, 0.44, 0.28). The least direct gap lies at a point near k = (0.05, 0, 0.44). Here k is in the reciprocal axes of the conventional cell."]}, "run_times": {"relaxation_and_ground_state": ["r²SCAN single point (16 atoms, 40 k-points, spin-polarised): 13 s on 4 vCPUs (AMD EPYC).", "r²SCAN relaxation (16 atoms, 40 k-points, 8 steps): 15 s on 4 vCPUs (AMD EPYC).", "r²SCAN relaxation (16 atoms, 160 k-points, 2 steps): 7 s on 16 vCPUs (AMD EPYC).", "r²SCAN single point with band energies (16 atoms, 40 k-points, bands at 70 k-points): 6 s on 16 vCPUs (AMD EPYC).", "r²SCAN single point with band energies, 4 runs (16 atoms, 40 k-points): from 7 s (bands at 14 k-points) to 10 s (bands at 25 k-points) on 4 vCPUs (AMD EPYC), summing to 31 s.", "Together these used 7.4 vCPU-minutes."]}}